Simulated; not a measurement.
{"formula": "Ce2RuZn4", "space_group": "P4/nmm", "property": "altermagnetism and spin splitting", "method": {"name": "r²SCAN", "program": "dft", "known_error": "Its classing of a given order agreed with a second analysis for all 137 antiferromagnets in our tests, so it is as sure as the calculated order and structure."}, "notes": ["These values belong to the calculated collinear order, which may well not be the real one, and another order would have others.", "The remaining notes are on the crystal's structure and ground state.", "r²SCAN leaves the 4f electron of trivalent Ce at the Fermi level, which can make an insulator a metal. A partly filled 4f shell has several states in r²SCAN, and a calculation can end in one that is up to 0.1 eV per atom above the lowest.", "r²SCAN can give a metal moments that are too large, or that the real one lacks, and can choose the wrong order."], "caution": "The crystal's structure or ground state is in some doubt; see the notes after the results.", "structure": {"origin_choice": 2, "cell": {"a": 7.143, "c": 5.164}, "sites": [["Ce", "2a", 0.75, 0.25, 0], ["Ce", "2c", 0.25, 0.25, 0.2166], ["Ru", "2b", 0.75, 0.25, 0.5], ["Zn", "8j", 0.0665, 0.0665, 0.7047]], "relaxed_in": "r²SCAN", "starting_structure": "a calculated one from the Materials Project"}, "values": {"is_altermagnet": false, "largest_spin_moment_within_a_sphere_μB": 1.02}, "ground_state": {"method": "r²SCAN", "program": "dft", "energy_above_hull_meV_per_atom": 0, "magnetic_order": "antiferromagnetic", "kind_of_order_is_decided_in_this_method": false}, "notes_on_the_results": {"notes": ["In the calculated order, spins are opposed in all of the Ce2–Ce2 pairs at 5.16 Å and in half at 5.52 Å. An element's sites are numbered as they come in the structure. The real crystal's pattern can be another.", "It isn't an altermagnet, since a translation takes one spin's atoms to the other's, which makes the two spins' bands the same at every k-point. None of the orders that were searched is one.", "The remaining notes are on the crystal's structure and ground state.", "The magnetic order is undecided, since the states that were compared may fill their orbitals differently."]}}